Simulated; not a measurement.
{"formula": "Na2CaNbF8", "space_group": "I-4m2", "property": "effective masses", "method": {"name": "r²SCAN without spin–orbit coupling or phonons, as the bare bands' conductivity masses, averaged over each edge's carriers at 300 K", "program": "The DFT code and BoltzTraP2 26.3.1"}, "notes": ["A carrier's mass is the harmonic mean over directions.", "The distance to the next band is the least at one k-point, among the states within 0.1 eV of the edge.", "The masses are averaged over magnetic domains.", "A density-of-states mass is that of one band with both spins which would hold as many carriers.", "The moments are held in their order, which a real crystal may have lost at 300 K. Another order, even of nearly the same energy, can halve or double a heavy mass.", "Values are capped at 50 mₑ. A heavier mass is only rough, and the interpolation's noise can make it far too light.", "Coordinates of k are in the reciprocal axes of the conventional cell.", "The remaining notes are on the crystal's structure and ground state.", "r²SCAN can choose the wrong magnetic order, or give one to a crystal that really has none."], "caution": "Some of these results are doubtful; see the notes after them.", "values": {"electron_mass_mₑ": 17, "electron_masses_by_direction_mₑ": {"in the ab plane": 13, "along c": 48}, "electron_density_of_states_mass_mₑ": 7.7, "effective_density_of_conduction_states_at_300_K_per_cm3": 5.4e+20, "conduction_bottom_at": "zone-boundary point k = (0, 0, 1)", "distance_to_the_next_conduction_band_of_its_spin_eV": 2.35, "distance_to_the_conduction_bottom_of_the_other_spin_eV": 0.62, "hole_mass_mₑ": 27, "hole_masses_by_direction_mₑ": {"in the ab plane": 18, "along c": "over 50"}, "hole_density_of_states_mass_mₑ": 16, "effective_density_of_valence_states_at_300_K_per_cm3": 1.7e+21, "valence_top_at": "zone-boundary point k = (0.5, 0.5, 0)", "distance_to_the_next_valence_band_of_its_spin_eV": "over 3", "distance_to_the_valence_top_of_the_other_spin_eV": "over 3"}, "structure": {"cell": {"a": 5.316, "c": 10.432}, "sites": [["Na", "2a", 0, 0, 0], ["Na", "2c", 0, 0.5, 0.25], ["Ca", "2b", 0, 0, 0.5], ["Nb", "2d", 0, 0.5, 0.75], ["F", "16j", 0.2273, 0.2689, 0.6337]], "relaxed_in": "r²SCAN", "starting_structure": "a calculated one from the Alexandria database"}, "ground_state": {"method": "r²SCAN", "program": "dft", "energy_above_hull_meV_per_atom": 34, "magnetic_order": "ferromagnetic", "kind_of_order_is_decided_in_this_method": false}, "notes_on_the_results": {"notes": ["Holes, whose edge lies at the zone-boundary point k = (0.5, 0.5, 0): 18.3 mₑ in the ab plane and 550 along c, with a harmonic mean of 27.0. Their density-of-states mass, that of one band with both spins which would hold as many carriers as all their valleys do, is 16.5 mₑ. At the edge's own wavevector, the next band of its spin lies 4.39 eV lower. Among the states within 0.1 eV of the edge, that vertical distance falls to about 4.01 eV. The other spin's edge lies about 4.00 eV lower.", "The gap of these bands, 0.50 eV, is well under HSE06's, 2.11, so their edges may be other states than the real ones, or have other shapes.", "The remaining notes are on the crystal's structure and ground state.", "The magnetic order is undecided, since the lowest states are too close to rank with confidence.", "The gap depends on the order: in r²SCAN and on the same k-points, another state, with opposed spins and no net moment, has a gap that is 0.07 eV wider.", "A distortion to a lower symmetry strains the crystal by up to 0.3% and shifts atoms by up to 0.02 Å, which is averaged out in the structure that is given.", "Without a U, the gap in r²SCAN of a compound with moments on an open d shell can be several times too narrow."], "on_the_method": {"known_error": "We have no test on magnets or on bands as narrow as its electrons' and holes', whose masses depend strongly on the functional, and whose real carriers often hop as small polarons."}}, "run_times": {"this_property": ["r²SCAN single point with band energies, 5 runs (12 atoms, 245 k-points, spin-polarised): from 15 s (bands at 1 k-point) to 89 s (bands at 320 k-points) on 16 vCPUs (Intel Xeon), summing to 4.7 min.", "BoltzTraP2, band interpolation and Boltzmann transport (12 atoms, 2 bands, 251 irreducible k-points): 4 s on 4 vCPUs (AMD EPYC).", "Together these used 75 vCPU-minutes."]}}